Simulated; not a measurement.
{"material": "amorphous Al₀.₉Mg₀.₁O₁.₄₅ on Ge", "family": "amorphous insulators on silicon, germanium and other cubic channels", "design": {"channel": "Ge", "host": "Al", "guest": "Mg", "share": 0.1, "nitrogen": 0}, "what": "one periodic stack of amorphous Al₀.₉Mg₀.₁O₁.₄₅ and Ge(001), with two interfaces", "formula": "Al56Mg6Ge88O106", "method": "A stack is periodic, with two abrupt interfaces on Ge(001), and has no native oxide, interlayer, hydrogen or fixed charge. The insulator has just enough extra anions to take the electrons of the faces' cut bonds. The insulator was melted and quenched between the faces by the learned potential PET-MAD, with every mass set to 25 u, under restraints that keep the channel whole, its back bonds free of anions, the anions apart and the film unpolarised. Then r²SCAN relaxed it for up to about eight steps at one k-point, with the channel's inner planes held, and lined up the two sides by the potentials at their atoms. The insulator's edges are medians over 6 cells of the glass alone, which PET-MAD quenched and r²SCAN relaxed. They are from PBE0 with 1/ε∞ of exact exchange, in one snapshot of PET-MAD's zero-point and 300 K vibrations. The channel's edges are HSE06's at r²SCAN's lattice, with the valence edge raised as spin–orbit coupling raises r²SCAN's. The code is our DFT code, but for the channel's lattice and spin–orbit shift and the glass's ε∞, which are VASP's.", "check_against_measurements": {"summary": "This method failed its check, against internal photoemission from one group on 12 channels and photoemission from seven groups on silicon. Between channels, a change in the insulator's conduction edge over the channel's valence edge was 0.68 eV off (root mean square), where 0.5 was allowed and predicting no change gives 0.70. A change of insulator was 0.69 eV off for electrons, against 0.64, and 0.87 for holes, against 0.92. Without silica, both were about twice as far off as predicting no change. Against internal photoemission, the conduction edges of insulators other than silica lay 0.5 eV too low on silicon, on average, and 0.5 eV too high on germanium. Barriers for holes were 0.7 eV too high on average, and Al₂O₃'s and HfO₂'s on silicon 0.9 to 2.3 eV too high. Nine of the alloy channels weren't compared, SiGe among them. The channel's gap, which the barrier for electrons subtracts, is unchecked, as are the density, the permittivity and the bonds.", "properties": {}}, "caveats": ["The potential feels no long-range field, and it sets where the ions near the interface end up, and so the interface's dipole. Melting eight pairs again in r²SCAN moved their mean barriers by up to 0.7 eV, and the standard errors leave that out.", "A stack has a gap if r²SCAN gives it over 0.3 eV at its one k-point. The others are averaged in, and the mean is unsound if they are the majority.", "By our own rule, a cell is partly crystallised if its cations' strongest Bragg peak is over half a perfect crystal's. Glassy ones have 0.15 to 0.4 of it, and some lie between.", "The hybrid's gaps of these glasses can miss those of real films by about 2 eV either way. Silica's is 9.9 eV against a measured 8.9 (Afanas'ev and Stesmans, 2000)."], "against_photoemission": "This very pair wasn't compared. In the check's Al₂O₃ on Ge, the insulator's conduction edge over the channel's valence edge is 0.58 eV above one group's measured value, and the barrier for holes is 0.48 eV above what follows from that group's gap of the insulator. This design may miss by another amount.", "this_stack": {"electron_barrier_ev": 3.133, "hole_barrier_ev": 3.333, "r2scan_gap_at_one_k_point_ev": 0.829}, "mean_of_all_stacks": {"electron_barrier_ev": 2.926, "hole_barrier_ev": 3.541, "percent_with_a_gap": 90.0}, "partly_crystallised": false, "strongest_bragg_peak_of_the_cations": 0.142, "mean_atom_of_the_channel_faces": {"bonds_to_insulator_anions": 2.0, "bonds_to_insulator_cations": 0.0, "bonds_along_the_face": 0.0, "share_with_under_four_bonds": 0.0}, "largest_force_left_ev_angstrom": 0.558, "quench_ps": 14.1, "structure_from_learned_potential": {"lattice_angstrom": [[11.361, 0.0, 0.0], [0.0, 11.361, 0.0], [0.0, 0.0, 32.147]], "sites_fractional": [["Ge", 0.0128, 0.9811, 0.4451], ["Ge", 0.2781, 0.2669, 0.4454], ["Ge", 0.973, 0.4894, 0.4412], ["Ge", 0.2556, 0.7622, 0.4295], ["Ge", 0.4801, 0.9542, 0.4528], ["Ge", 0.7769, 0.2638, 0.4437], ["Ge", 0.4798, 0.4882, 0.4391], ["Ge", 0.793, 0.7789, 0.4399], ["Ge", 0.1282, 0.3755, 0.4022], ["Ge", 0.3907, 0.117, 0.4045], ["Ge", 0.1255, 0.8823, 0.3901], ["Ge", 0.3732, 0.6176, 0.3931], ["Ge", 0.6287, 0.3717, 0.4008], ["Ge", 0.888, 0.1226, 0.4021], ["Ge", 0.6281, 0.8731, 0.4024], ["Ge", 0.8767, 0.6291, 0.3944], ["Ge", 0.0038, 0.2499, 0.3559], ["Ge", 0.2584, 0.0106, 0.3538], ["Ge", 0.0012, 0.7505, 0.3509], ["Ge", 0.2438, 0.4961, 0.3528], ["Ge", 0.503, 0.2488, 0.3562], ["Ge", 0.7512, 0.0029, 0.3569], ["Ge", 0.5043, 0.7508, 0.3546], ["Ge", 0.7466, 0.4996, 0.3543], ["Ge", 0.125, 0.125, 0.3092], ["Ge", 0.375, 0.375, 0.3092], ["Ge", 0.125, 0.625, 0.3092], ["Ge", 0.375, 0.875, 0.3092], ["Ge", 0.625, 0.125, 0.3092], ["Ge", 0.875, 0.375, 0.3092], ["Ge", 0.625, 0.625, 0.3092], ["Ge", 0.875, 0.875, 0.3092], ["Ge", 0.0, 0.0, 0.265], ["Ge", 0.25, 0.25, 0.265], ["Ge", 0.0, 0.5, 0.265], ["Ge", 0.25, 0.75, 0.265], ["Ge", 0.5, 0.0, 0.265], ["Ge", 0.75, 0.25, 0.265], ["Ge", 0.5, 0.5, 0.265], ["Ge", 0.75, 0.75, 0.265], ["Ge", 0.125, 0.375, 0.2209], ["Ge", 0.375, 0.125, 0.2209], ["Ge", 0.125, 0.875, 0.2209], ["Ge", 0.375, 0.625, 0.2209], ["Ge", 0.625, 0.375, 0.2209], ["Ge", 0.875, 0.125, 0.2209], ["Ge", 0.625, 0.875, 0.2209], ["Ge", 0.875, 0.625, 0.2209], ["Ge", 0.0, 0.25, 0.1767], ["Ge", 0.25, 0.0, 0.1767], ["Ge", 0.0, 0.75, 0.1767], ["Ge", 0.25, 0.5, 0.1767], ["Ge", 0.5, 0.25, 0.1767], ["Ge", 0.75, 0.0, 0.1767], ["Ge", 0.5, 0.75, 0.1767], ["Ge", 0.75, 0.5, 0.1767], ["Ge", 0.125, 0.125, 0.1325], ["Ge", 0.375, 0.375, 0.1325], ["Ge", 0.125, 0.625, 0.1325], ["Ge", 0.375, 0.875, 0.1325], ["Ge", 0.625, 0.125, 0.1325], ["Ge", 0.875, 0.375, 0.1325], ["Ge", 0.625, 0.625, 0.1325], ["Ge", 0.875, 0.875, 0.1325], ["Ge", 0.005, 0.9967, 0.0877], ["Ge", 0.2526, 0.2508, 0.0848], ["Ge", 0.007, 0.4994, 0.0862], ["Ge", 0.2432, 0.7553, 0.0888], ["Ge", 0.504, 0.9999, 0.0879], ["Ge", 0.7504, 0.2529, 0.0933], ["Ge", 0.5015, 0.5007, 0.0897], ["Ge", 0.7578, 0.7467, 0.0844], ["Ge", 0.1325, 0.3796, 0.0385], ["Ge", 0.386, 0.1278, 0.0416], ["Ge", 0.1296, 0.8808, 0.0391], ["Ge", 0.3774, 0.6323, 0.05], ["Ge", 0.6352, 0.3781, 0.0498], ["Ge", 0.8865, 0.1418, 0.0526], ["Ge", 0.6385, 0.8854, 0.0425], ["Ge", 0.8954, 0.6269, 0.0377], ["Ge", 0.9816, 0.2678, 0.9996], ["Ge", 0.2746, 0.9936, 0.9971], ["Ge", 0.0467, 0.7276, 0.9883], ["Ge", 0.2621, 0.5184, 0.9995], ["Ge", 0.5449, 0.2332, 0.0041], ["Ge", 0.7614, 0.0356, 0.0068], ["Ge", 0.4764, 0.7832, 0.0089], ["Ge", 0.7771, 0.474, 0.004], ["O", 0.5005, 0.8027, 0.5847], ["O", 0.53, 0.8901, 0.8043], ["O", 0.8525, 0.8705, 0.5533], ["O", 0.691, 0.0033, 0.6066], ["O", 0.7636, 0.576, 0.6812], ["O", 0.0846, 0.6884, 0.854], ["Al", 0.8381, 0.9811, 0.5946], ["Al", 0.2263, 0.7709, 0.723], ["Al", 0.5813, 0.8982, 0.6185], ["Al", 0.242, 0.4987, 0.6847], ["O", 0.1698, 0.1349, 0.5777], ["O", 0.8807, 0.7406, 0.7826], ["O", 0.3726, 0.8765, 0.9847], ["Al", 0.8516, 0.279, 0.602], ["Al", 0.029, 0.0078, 0.8394], ["O", 0.8708, 0.0209, 0.8282], ["Al", 0.9288, 0.0702, 0.9254], ["O", 0.7589, 0.7074, 0.4855], ["Mg", 0.716, 0.2785, 0.9327], ["Al", 0.156, 0.6474, 0.9064], ["Al", 0.205, 0.8604, 0.5129], ["Al", 0.46, 0.3222, 0.6698], ["Al", 0.2331, 0.2525, 0.7052], ["O", 0.2974, 0.7226, 0.9034], ["Al", 0.8203, 0.5054, 0.7263], ["O", 0.8905, 0.6511, 0.5636], ["O", 0.4832, 0.6464, 0.7786], ["Al", 0.6435, 0.0071, 0.7025], ["O", 0.9856, 0.3401, 0.8618], ["O", 0.1322, 0.8939, 0.8663], ["O", 0.8134, 0.3472, 0.7238], ["O", 0.3885, 0.2514, 0.7119], ["O", 0.9112, 0.9216, 0.9036], ["Al", 0.7738, 0.8433, 0.897], ["O", 0.9008, 0.5209, 0.8357], ["Al", 0.8142, 0.647, 0.8218], ["Al", 0.6017, 0.5608, 0.792], ["O", 0.1503, 0.8841, 0.6986], ["O", 0.7453, 0.2028, 0.4917], ["Mg", 0.3352, 0.1218, 0.6168], ["O", 0.0113, 0.2965, 0.7635], ["O", 0.7833, 0.2863, 0.8103], ["Al", 0.1889, 0.6554, 0.6331], ["O", 0.5464, 0.9153, 0.6712], ["Al", 0.7817, 0.7385, 0.5372], ["O", 0.4471, 0.2225, 0.7992], ["Al", 0.8596, 0.2516, 0.764], ["O", 0.2246, 0.0415, 0.9495], ["O", 0.9886, 0.5555, 0.4927], ["O", 0.449, 0.5293, 0.5524], ["O", 0.6746, 0.9444, 0.8761], ["O", 0.1609, 0.7443, 0.4736], ["Al", 0.1813, 0.0337, 0.6841], ["Al", 0.6407, 0.6463, 0.9393], ["Al", 0.3964, 0.4908, 0.6058], ["O", 0.5202, 0.9535, 0.5047], ["O", 0.7546, 0.9163, 0.7192], ["O", 0.6653, 0.1448, 0.9833], ["O", 0.036, 0.0998, 0.8868], ["O", 0.2904, 0.9871, 0.5332], ["Al", 0.5911, 0.68, 0.5999], ["Al", 0.9943, 0.8, 0.8833], ["O", 0.245, 0.6547, 0.6867], ["O", 0.3787, 0.382, 0.4652], ["O", 0.6584, 0.6496, 0.5521], ["O", 0.5382, 0.5863, 0.902], ["O", 0.1409, 0.5083, 0.6433], ["O", 0.854, 0.7465, 0.8642], ["O", 0.7163, 0.3873, 0.8846], ["O", 0.54, 0.31, 0.9563], ["O", 0.5192, 0.5952, 0.4753], ["Al", 0.1921, 0.103, 0.5256], ["Al", 0.0777, 0.4345, 0.7607], ["O", 0.8542, 0.3497, 0.9787], ["O", 0.506, 0.7008, 0.9635], ["Al", 0.0843, 0.2252, 0.8599], ["O", 0.1048, 0.9984, 0.4924], ["O", 0.2967, 0.28, 0.9605], ["O", 0.0879, 0.7628, 0.624], ["O", 0.2485, 0.5627, 0.5143], ["Mg", 0.7812, 0.7703, 0.68], ["O", 0.0167, 0.307, 0.6122], ["O", 0.2957, 0.8025, 0.8186], ["Al", 0.6157, 0.2624, 0.8057], ["O", 0.7274, 0.7663, 0.9393], ["O", 0.5071, 0.0379, 0.7321], ["Al", 0.9825, 0.6958, 0.7457], ["Al", 0.1129, 0.6336, 0.5145], ["O", 0.8789, 0.0119, 0.9739], ["Al", 0.6004, 0.1381, 0.6111], ["O", 0.0593, 0.0243, 0.6512], ["Al", 0.0636, 0.1538, 0.6174], ["O", 0.3262, 0.0125, 0.6682], ["Mg", 0.3585, 0.2827, 0.846], ["O", 0.04, 0.1969, 0.9554], ["O", 0.1321, 0.5028, 0.8982], ["Al", 0.757, 0.0738, 0.8595], ["O", 0.0935, 0.772, 0.5433], ["O", 0.2238, 0.2401, 0.8823], ["O", 0.6222, 0.127, 0.8376], ["O", 0.9022, 0.8787, 0.4591], ["O", 0.6966, 0.5211, 0.9619], ["Mg", 0.8679, 0.9306, 0.7711], ["O", 0.0728, 0.5092, 0.5624], ["O", 0.6967, 0.2265, 0.5797], ["O", 0.6611, 0.1399, 0.6713], ["Al", 0.589, 0.4695, 0.8675], ["Al", 0.677, 0.4766, 0.6528], ["O", 0.2815, 0.3908, 0.5844], ["O", 0.1728, 0.1269, 0.7301], ["O", 0.7378, 0.5585, 0.7669], ["O", 0.6784, 0.7697, 0.63], ["Al", 0.5408, 0.9782, 0.8474], ["O", 0.4092, 0.9618, 0.8756], ["O", 0.4754, 0.2328, 0.6264], ["O", 0.9081, 0.1231, 0.5981], ["O", 0.9502, 0.7681, 0.6991], ["Al", 0.0539, 0.4933, 0.8513], ["O", 0.9063, 0.8707, 0.6258], ["Al", 0.2944, 0.8649, 0.8706], ["O", 0.631, 0.2289, 0.7492], ["Al", 0.4043, 0.3615, 0.9351], ["O", 0.59, 0.3859, 0.6868], ["Al", 0.4305, 0.9159, 0.5489], ["O", 0.8765, 0.3792, 0.4591], ["O", 0.4522, 0.3791, 0.8835], ["O", 0.5588, 0.5394, 0.622], ["O", 0.6704, 0.6016, 0.8401], ["O", 0.0478, 0.9128, 0.7943], ["O", 0.1713, 0.6301, 0.9767], ["O", 0.1988, 0.2016, 0.6553], ["O", 0.9738, 0.5373, 0.738], ["Al", 0.8382, 0.382, 0.8503], ["Al", 0.9754, 0.7804, 0.5821], ["Al", 0.1295, 0.4115, 0.6], ["O", 0.3682, 0.4438, 0.6597], ["Al", 0.9287, 0.5076, 0.5449], ["O", 0.1014, 0.1357, 0.8153], ["Mg", 0.3068, 0.401, 0.5238], ["O", 0.8052, 0.1507, 0.9044], ["Al", 0.4099, 0.6364, 0.9259], ["Al", 0.1969, 0.1885, 0.9348], ["O", 0.6327, 0.4086, 0.514], ["Al", 0.581, 0.5452, 0.5216], ["Al", 0.4312, 0.7876, 0.787], ["O", 0.356, 0.5078, 0.9531], ["Al", 0.1375, 0.7919, 0.8123], ["O", 0.4776, 0.0237, 0.592], ["O", 0.3641, 0.8325, 0.7356], ["Al", 0.054, 0.1432, 0.7644], ["O", 0.3382, 0.787, 0.5314], ["O", 0.9076, 0.1067, 0.7517], ["O", 0.3401, 0.878, 0.4531], ["O", 0.1337, 0.7139, 0.7621], ["Al", 0.7209, 0.3013, 0.5327], ["O", 0.1912, 0.3979, 0.7214], ["O", 0.8484, 0.3789, 0.5556], ["O", 0.1389, 0.4658, 0.8074], ["O", 0.7703, 0.3507, 0.6431], ["Al", 0.4221, 0.9413, 0.7016], ["Al", 0.0245, 0.8644, 0.6632], ["O", 0.0438, 0.7386, 0.9319], ["Al", 0.699, 0.2758, 0.6957], ["O", 0.2323, 0.2353, 0.4985], ["Al", 0.342, 0.6439, 0.5467], ["Al", 0.4807, 0.1797, 0.7494], ["O", 0.3125, 0.6302, 0.6017], ["O", 0.5738, 0.4153, 0.8139]]}, "structure_after_r2scan": {"lattice_angstrom": [[11.361, 0.0, 0.0], [0.0, 11.361, 0.0], [0.0, 0.0, 32.147]], "sites_fractional": [["Ge", 0.995, 0.9754, 0.4415], ["Ge", 0.2651, 0.2697, 0.444], ["Ge", 0.9662, 0.4804, 0.4396], ["Ge", 0.2506, 0.7661, 0.4264], ["Ge", 0.4722, 0.9568, 0.4516], ["Ge", 0.7663, 0.2613, 0.4428], ["Ge", 0.4648, 0.4825, 0.4387], ["Ge", 0.7831, 0.7671, 0.4385], ["Ge", 0.1205, 0.3721, 0.3998], ["Ge", 0.3837, 0.1203, 0.4054], ["Ge", 0.1185, 0.8837, 0.3879], ["Ge", 0.3683, 0.6169, 0.3926], ["Ge", 0.6195, 0.3707, 0.4012], ["Ge", 0.8783, 0.1233, 0.4009], ["Ge", 0.6217, 0.871, 0.403], ["Ge", 0.8739, 0.6247, 0.3934], ["Ge", 0.9986, 0.2464, 0.3541], ["Ge", 0.257, 0.0107, 0.3531], ["Ge", 0.9981, 0.7469, 0.3498], ["Ge", 0.2406, 0.4944, 0.3519], ["Ge", 0.4992, 0.2467, 0.3553], ["Ge", 0.7471, 0.999, 0.3562], ["Ge", 0.5013, 0.7492, 0.354], ["Ge", 0.7426, 0.4957, 0.3538], ["Ge", 0.125, 0.125, 0.3092], ["Ge", 0.375, 0.375, 0.3092], ["Ge", 0.125, 0.625, 0.3092], ["Ge", 0.375, 0.875, 0.3092], ["Ge", 0.625, 0.125, 0.3092], ["Ge", 0.875, 0.375, 0.3092], ["Ge", 0.625, 0.625, 0.3092], ["Ge", 0.875, 0.875, 0.3092], ["Ge", 0.0, 0.0, 0.265], ["Ge", 0.25, 0.25, 0.265], ["Ge", 0.0, 0.5, 0.265], ["Ge", 0.25, 0.75, 0.265], ["Ge", 0.5, 0.0, 0.265], ["Ge", 0.75, 0.25, 0.265], ["Ge", 0.5, 0.5, 0.265], ["Ge", 0.75, 0.75, 0.265], ["Ge", 0.125, 0.375, 0.2209], ["Ge", 0.375, 0.125, 0.2209], ["Ge", 0.125, 0.875, 0.2209], ["Ge", 0.375, 0.625, 0.2209], ["Ge", 0.625, 0.375, 0.2209], ["Ge", 0.875, 0.125, 0.2209], ["Ge", 0.625, 0.875, 0.2209], ["Ge", 0.875, 0.625, 0.2209], ["Ge", 0.0, 0.25, 0.1767], ["Ge", 0.25, 0.0, 0.1767], ["Ge", 0.0, 0.75, 0.1767], ["Ge", 0.25, 0.5, 0.1767], ["Ge", 0.5, 0.25, 0.1767], ["Ge", 0.75, 0.0, 0.1767], ["Ge", 0.5, 0.75, 0.1767], ["Ge", 0.75, 0.5, 0.1767], ["Ge", 0.125, 0.125, 0.1325], ["Ge", 0.375, 0.375, 0.1325], ["Ge", 0.125, 0.625, 0.1325], ["Ge", 0.375, 0.875, 0.1325], ["Ge", 0.625, 0.125, 0.1325], ["Ge", 0.875, 0.375, 0.1325], ["Ge", 0.625, 0.625, 0.1325], ["Ge", 0.875, 0.875, 0.1325], ["Ge", 0.0032, 0.9959, 0.0876], ["Ge", 0.2519, 0.2488, 0.0857], ["Ge", 0.0055, 0.4993, 0.0865], ["Ge", 0.2408, 0.7543, 0.0886], ["Ge", 0.5022, 0.9986, 0.0875], ["Ge", 0.7512, 0.2512, 0.093], ["Ge", 0.4999, 0.501, 0.0899], ["Ge", 0.7549, 0.7466, 0.0846], ["Ge", 0.1262, 0.3724, 0.0395], ["Ge", 0.3782, 0.1222, 0.0411], ["Ge", 0.122, 0.8746, 0.0379], ["Ge", 0.3719, 0.6286, 0.0493], ["Ge", 0.6292, 0.3731, 0.0501], ["Ge", 0.883, 0.1372, 0.0509], ["Ge", 0.6314, 0.8789, 0.0411], ["Ge", 0.8852, 0.6193, 0.0377], ["Ge", 0.9762, 0.2647, 0.998], ["Ge", 0.2656, 0.9866, 0.9967], ["Ge", 0.0327, 0.7174, 0.9883], ["Ge", 0.25, 0.5139, 0.0012], ["Ge", 0.5363, 0.2295, 0.0049], ["Ge", 0.7535, 0.0312, 0.0068], ["Ge", 0.4672, 0.7774, 0.007], ["Ge", 0.7686, 0.4652, 0.0036], ["O", 0.476, 0.7767, 0.5789], ["O", 0.4937, 0.8629, 0.8009], ["O", 0.8219, 0.8315, 0.5506], ["O", 0.6567, 0.9711, 0.604], ["O", 0.7336, 0.5458, 0.6813], ["O", 0.0551, 0.6576, 0.8537], ["Al", 0.8009, 0.9463, 0.5896], ["Al", 0.1904, 0.7396, 0.7219], ["Al", 0.55, 0.8644, 0.6168], ["Al", 0.2084, 0.4682, 0.6834], ["O", 0.1254, 0.1342, 0.5732], ["O", 0.8444, 0.7129, 0.7796], ["O", 0.367, 0.8737, 0.9831], ["Al", 0.8163, 0.2516, 0.6011], ["Al", 0.9963, 0.9796, 0.8373], ["O", 0.8382, 0.9957, 0.8258], ["Al", 0.8906, 0.037, 0.9197], ["O", 0.7585, 0.6778, 0.4811], ["Mg", 0.6905, 0.2549, 0.9305], ["Al", 0.1295, 0.6208, 0.9073], ["Al", 0.1785, 0.8695, 0.5116], ["Al", 0.4284, 0.3012, 0.6695], ["Al", 0.2014, 0.2296, 0.7011], ["O", 0.2702, 0.6981, 0.9019], ["Al", 0.7898, 0.4735, 0.7256], ["O", 0.8953, 0.6141, 0.5591], ["O", 0.4501, 0.6177, 0.7763], ["Al", 0.609, 0.9782, 0.701], ["O", 0.957, 0.3119, 0.8609], ["O", 0.1008, 0.8649, 0.8646], ["O", 0.7812, 0.3167, 0.7226], ["O", 0.3552, 0.226, 0.7107], ["O", 0.8782, 0.8911, 0.8999], ["Al", 0.7416, 0.8143, 0.8917], ["O", 0.8719, 0.492, 0.8333], ["Al", 0.7825, 0.6164, 0.8187], ["Al", 0.5693, 0.5331, 0.7899], ["O", 0.1126, 0.8514, 0.6968], ["O", 0.7296, 0.1929, 0.489], ["Mg", 0.3097, 0.1089, 0.6171], ["O", 0.9752, 0.2718, 0.7646], ["O", 0.7499, 0.2556, 0.8098], ["Al", 0.1537, 0.6196, 0.632], ["O", 0.5092, 0.8889, 0.6688], ["Al", 0.7732, 0.6932, 0.5338], ["O", 0.4129, 0.201, 0.7973], ["Al", 0.8244, 0.2219, 0.7629], ["O", 0.2097, 0.0313, 0.9496], ["O", 0.9938, 0.5389, 0.4915], ["O", 0.4356, 0.5477, 0.5563], ["O", 0.6425, 0.915, 0.8709], ["O", 0.1499, 0.7531, 0.4697], ["Al", 0.1439, 0.9974, 0.6841], ["Al", 0.6176, 0.6266, 0.9389], ["Al", 0.3725, 0.4745, 0.6058], ["O", 0.5025, 0.9521, 0.5043], ["O", 0.7179, 0.8849, 0.7179], ["O", 0.6561, 0.1406, 0.9837], ["O", 0.0035, 0.0722, 0.8853], ["O", 0.268, 0.9965, 0.5293], ["Al", 0.5619, 0.6469, 0.5946], ["Al", 0.9639, 0.7686, 0.882], ["O", 0.2002, 0.6227, 0.6864], ["O", 0.3513, 0.3911, 0.4634], ["O", 0.652, 0.6131, 0.5512], ["O", 0.5156, 0.5637, 0.9024], ["O", 0.1133, 0.4701, 0.6397], ["O", 0.825, 0.7141, 0.8617], ["O", 0.6905, 0.3653, 0.8833], ["O", 0.5251, 0.3004, 0.9561], ["O", 0.5093, 0.5848, 0.4754], ["Al", 0.1641, 0.1071, 0.5219], ["Al", 0.0468, 0.4074, 0.7607], ["O", 0.8478, 0.3446, 0.9789], ["O", 0.4841, 0.6867, 0.9622], ["Al", 0.0565, 0.1966, 0.8592], ["O", 0.0828, 0.998, 0.4889], ["O", 0.2842, 0.2651, 0.9602], ["O", 0.0565, 0.7294, 0.6213], ["O", 0.2179, 0.5735, 0.5229], ["Mg", 0.7403, 0.7344, 0.6805], ["O", 0.9712, 0.2667, 0.6186], ["O", 0.2625, 0.7723, 0.8163], ["Al", 0.5807, 0.236, 0.804], ["O", 0.6999, 0.7489, 0.9368], ["O", 0.4719, 0.012, 0.73], ["Al", 0.9475, 0.6674, 0.7435], ["Al", 0.0955, 0.651, 0.5071], ["O", 0.8636, 0.9996, 0.9714], ["Al", 0.5718, 0.1106, 0.6107], ["O", 0.0353, 0.9985, 0.6467], ["Al", 0.0139, 0.1174, 0.6112], ["O", 0.2884, 0.996, 0.6682], ["Mg", 0.3293, 0.2698, 0.8442], ["O", 0.0333, 0.2005, 0.9537], ["O", 0.1002, 0.477, 0.899], ["Al", 0.721, 0.0479, 0.8553], ["O", 0.0644, 0.7781, 0.539], ["O", 0.1966, 0.2172, 0.8806], ["O", 0.5851, 0.0989, 0.8348], ["O", 0.8902, 0.8697, 0.4571], ["O", 0.6819, 0.508, 0.9625], ["Mg", 0.8339, 0.9023, 0.7689], ["O", 0.0624, 0.405, 0.5576], ["O", 0.6662, 0.1986, 0.5779], ["O", 0.6346, 0.1082, 0.6699], ["Al", 0.5632, 0.4482, 0.8663], ["Al", 0.6456, 0.4478, 0.653], ["O", 0.2741, 0.3673, 0.5844], ["O", 0.1311, 0.1062, 0.7242], ["O", 0.7078, 0.5272, 0.7665], ["O", 0.6414, 0.736, 0.6292], ["Al", 0.5062, 0.9502, 0.8441], ["O", 0.3772, 0.933, 0.8731], ["O", 0.4524, 0.2074, 0.6279], ["O", 0.8692, 0.0873, 0.5914], ["O", 0.9141, 0.7375, 0.6962], ["Al", 0.0252, 0.467, 0.8511], ["O", 0.8803, 0.8467, 0.6215], ["Al", 0.2627, 0.8367, 0.8679], ["O", 0.5989, 0.1992, 0.748], ["Al", 0.3881, 0.3487, 0.9352], ["O", 0.5593, 0.3592, 0.688], ["Al", 0.4045, 0.9145, 0.5462], ["O", 0.8666, 0.3753, 0.4597], ["O", 0.4262, 0.3607, 0.8828], ["O", 0.5329, 0.5095, 0.6217], ["O", 0.637, 0.5782, 0.8378], ["O", 0.0141, 0.8822, 0.7933], ["O", 0.154, 0.6172, 0.9759], ["O", 0.1808, 0.2138, 0.6477], ["O", 0.942, 0.5085, 0.7376], ["Al", 0.8104, 0.3532, 0.8483], ["Al", 0.9524, 0.7585, 0.579], ["Al", 0.1167, 0.3399, 0.606], ["O", 0.3418, 0.4267, 0.6607], ["Al", 0.9293, 0.4626, 0.543], ["O", 0.0713, 0.1071, 0.8135], ["Mg", 0.2179, 0.4001, 0.528], ["O", 0.7686, 0.1213, 0.9011], ["Al", 0.3881, 0.6207, 0.9251], ["Al", 0.1816, 0.1785, 0.9348], ["O", 0.5906, 0.3801, 0.5147], ["Al", 0.5554, 0.5224, 0.5217], ["Al", 0.3967, 0.7586, 0.7842], ["O", 0.3369, 0.494, 0.9537], ["Al", 0.1041, 0.7621, 0.8112], ["O", 0.4439, 0.0025, 0.5919], ["O", 0.3276, 0.8051, 0.7329], ["Al", 0.0212, 0.1212, 0.7628], ["O", 0.3042, 0.7935, 0.5328], ["O", 0.8769, 0.0794, 0.7495], ["O", 0.3351, 0.8789, 0.4499], ["O", 0.0974, 0.6856, 0.7611], ["Al", 0.6901, 0.2801, 0.532], ["O", 0.1575, 0.3706, 0.7212], ["O", 0.8195, 0.3546, 0.5548], ["O", 0.1118, 0.4366, 0.8075], ["O", 0.733, 0.3196, 0.6426], ["Al", 0.3862, 0.917, 0.6996], ["Al", 0.99, 0.8304, 0.6602], ["O", 0.0173, 0.716, 0.9319], ["Al", 0.6678, 0.2463, 0.6935], ["O", 0.2004, 0.2382, 0.4943], ["Al", 0.322, 0.6542, 0.5527], ["Al", 0.4469, 0.154, 0.7478], ["O", 0.2865, 0.6155, 0.6055], ["O", 0.5436, 0.3893, 0.8131]]}, "definitions": "The barrier for holes is the channel's valence edge less the insulator's, and that for electrons is the insulator's conduction edge less the channel's. By our own rule, the glass's valence edge passes over one filled level for every 20 anions, which in oxides usually puts it 0.2 to 0.7 eV under the highest, and with nitrogen can put it further. Its conduction edge passes over up to as many empty levels that are spread over fewer than ten atoms.", "run_times": ["r²SCAN and HSE06 on the channel's crystal in our DFT code (8 atoms): 44 s on 16 vCPUs (Intel Xeon).", "melt, quench and vibrations of the glass with PET-MAD, 6 runs (125 atoms): 3,907 to 4,171 s each on 4 vCPUs (AMD EPYC).", "r²SCAN relaxation of the glass in our DFT code, 6 runs (125 atoms): 93 to 195 s each on 16 vCPUs (AMD EPYC).", "levels of the glass in our DFT code, once with HSE06 and twice with dielectric-dependent PBE0, 6 runs (125 atoms): 194 to 330 s each on 16 vCPUs (AMD EPYC).", "melt and quench of the insulator on the channel with PET-MAD, 10 runs (256 atoms): 741 to 1,658 s each on 16 vCPUs (AMD EPYC, Intel Xeon).", "r²SCAN relaxation of the stack in our DFT code, 10 runs (256 atoms): 198 to 446 s each on 16 vCPUs (AMD EPYC, Intel Xeon)."]}